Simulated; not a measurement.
{"formula": "Rb2Zn3(SeO3)4", "space_group": "P2_1/c", "property": "relaxed structure and ground state", "method": {"name": "BEEF-vdW", "program": "VASP 6.6.1", "in_general": "The crystal is relaxed with density functional theory in VASP, a plane-wave PAW code, using BEEF-vdW, a nonlocal van der Waals functional that was trained on molecules, solids and surfaces, with spin. DFT starts from a learned potential's guess (PET-MAD or PET-OMat) where that lies near the starting structure, and from the starting structure too where the guess goes far. A few collinear magnetic orders are tried wherever a moment survives, and the relaxation keeps the starting symmetry unless such an order lowers it. All this is at 0 K, for perfectly ordered crystals, without zero-point energy, spin–orbit coupling or a Hubbard U. VASP gives the energies, forces and stresses, and our own optimiser moves the atoms and the cell, with the stress corrected for the finite cutoff."}, "values": {"volume_Å3_per_atom": 19.07, "density_g_per_cm3": 3.63, "formation_energy_eV_per_atom": -1.233, "band_gap_eV": 4.15, "least_direct_gap_eV": 4.19, "magnetic_order": "none"}, "structure": {"cell": {"a": 14.431, "b": 7.413, "c": 15.01, "beta": 94.17}, "sites": [["Rb", "4e", 0.0005, 0.1249, 0.3396], ["Rb", "4e", 0.4958, 0.6572, 0.1658], ["Zn", "4e", 0.1039, 0.1608, 0.0736], ["Zn", "4e", 0.2584, 0.0987, 0.7722], ["Zn", "4e", 0.387, 0.1252, 0.0787], ["Se", "4e", 0.118, 0.6117, 0.4047], ["Se", "4e", 0.2439, 0.5339, 0.7267], ["Se", "4e", 0.2564, 0.0142, 0.5525], ["Se", "4e", 0.3837, 0.6639, 0.406], ["O", "4e", 0.0157, 0.7235, 0.3723], ["O", "4e", 0.0782, 0.0886, 0.9457], ["O", "4e", 0.1443, 0.0841, 0.5669], ["O", "4e", 0.1498, 0.5524, 0.3], ["O", "4e", 0.1745, 0.5447, 0.6278], ["O", "4e", 0.2031, 0.1579, 0.2768], ["O", "4e", 0.3095, 0.2005, 0.5094], ["O", "4e", 0.3067, 0.4992, 0.1605], ["O", "4e", 0.3527, 0.032, 0.1978], ["O", "4e", 0.374, 0.0424, 0.8517], ["O", "4e", 0.4036, 0.6096, 0.5172], ["O", "4e", 0.4911, 0.7428, 0.379]], "relaxed_in": "BEEF-vdW", "starting_structure": "a measured one from the Crystallography Open Database", "before_relaxation": {"space_group": "P2_1/c", "cell": {"a": 14.063, "b": 7.103, "c": 14.608, "beta": 94.31}, "sites": [["Rb", "4e", 0.0001, 0.1315, 0.339], ["Rb", "4e", 0.4964, 0.6597, 0.1673], ["Zn", "4e", 0.1052, 0.1591, 0.0758], ["Zn", "4e", 0.2582, 0.101, 0.7702], ["Zn", "4e", 0.3867, 0.1257, 0.0782], ["Se", "4e", 0.1187, 0.6181, 0.4045], ["Se", "4e", 0.2446, 0.5437, 0.7274], ["Se", "4e", 0.2556, 0.0068, 0.552], ["Se", "4e", 0.383, 0.6713, 0.4061], ["O", "4e", 0.016, 0.7262, 0.3717], ["O", "4e", 0.0794, 0.0836, 0.9475], ["O", "4e", 0.145, 0.0764, 0.5702], ["O", "4e", 0.1504, 0.5539, 0.3008], ["O", "4e", 0.1774, 0.5582, 0.6274], ["O", "4e", 0.2006, 0.15, 0.2735], ["O", "4e", 0.3058, 0.1983, 0.5095], ["O", "4e", 0.308, 0.5044, 0.1594], ["O", "4e", 0.3518, 0.0324, 0.1998], ["O", "4e", 0.3717, 0.0399, 0.8534], ["O", "4e", 0.4045, 0.6162, 0.5178], ["O", "4e", 0.4908, 0.7456, 0.3788]]}}, "measured": ["The calculation began from the structure of COD 1560652 (Lü et al., Journal of Solid State Chemistry, 2016, doi:10.1016/j.jssc.2016.09.031)."], "notes_on_the_results": {"notes": ["Relaxed Rb₂Zn₃(SeO₃)₄: space group P2_1/c, 84 atoms in the primitive cell, 19.07 Å³ per atom, 3.63 g/cm³", "Neighbours: Rb1 and Rb2 have 7 O at 2.84 to 3.58 Å [more O from 3.71 Å]. Zn1, Zn2 and Zn3 have 4 O at 1.96 to 2.02 Å [ZnO₄ tetrahedron, angles 94 to 128°]. Se1, Se2, Se3 and Se4 have 3 O at 1.72 to 1.73 Å [SeO₃ trigonal pyramid]. O1 and O12 have 1 Se at 1.73 Å, 1 Zn at 2.01 to 2.02 Å (Se–O–Zn 121 to 124°) and 2 Rb at 3.02 to 3.27 Å. O2, O3, O4, O6, O8, O10 and O11 have 1 Se at 1.72 to 1.73 Å, 1 Zn at 1.98 to 2.02 Å (Se–O–Zn 120 to 130°) and 1 Rb at 2.84 to 3.15 Å. O5 has 1 Se at 1.73 Å, 1 Zn at 1.97 Å (Se–O–Zn 125°) and 1 Rb at 3.58 Å. O7 has 1 Se at 1.73 Å and 1 Zn at 1.96 Å (Se–O–Zn 125°). O9 has 1 Se at 1.73 Å, 1 Zn at 2.01 Å (Se–O–Zn 127°) and 2 Rb at 3.03 and 3.52 Å. The shortest Rb–Se distance is 3.93 Å and Rb–Zn 3.99 Å.", "DFT ends in this structure both from the starting structure and from a learned potential's guess.", "Formation energy: −1.233 eV per atom, from bcc Rb (space group Im-3m), hcp Zn (space group P6_3/mmc), trigonal Se (space group P3_121) and O₂ molecules.", "Magnetism: no moments survive from a start with parallel spins.", "Band gap (BEEF-vdW): 4.15 eV, indirect, from Γ to a point near k = (0.33, 0.33, −0.08). The least direct gap is 4.19 eV, at a point near k = (0, 0.08, 0). Here k is in the reciprocal axes of the conventional cell."]}, "run_times": {"this_calculation": ["The learned potential PET-MAD, first guess at the structure, which DFT may not use (84 atoms): 20 s on 4 vCPUs (Intel Xeon).", "VASP, BEEF-vdW single point, 3 runs (84 atoms): from 21 min to 1.9 h (both of those: 4 k-points, spin-polarised, light settings) on 32 vCPUs, summing to 2.9 h.", "The learned potential PET-OMat, finite-difference Hessian to precondition DFT's relaxation, 2 runs (84 atoms): 26 to 27 s each on 4 vCPUs (Intel Xeon).", "VASP, BEEF-vdW relaxation, 2 runs (84 atoms, 4 k-points): 3.6 h (11 steps) and 4.2 h (14 steps) on 32 vCPUs (AMD EPYC).", "VASP, BEEF-vdW single point with band energies (84 atoms, 12 k-points, bands at 67 k-points): 4.1 h on 32 vCPUs (AMD EPYC).", "Together these used 473 vCPU-hours."]}}